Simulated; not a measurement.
{"formula": "Sc3Cu", "space_group": "Pnma", "property": "optical response and colour of a metal", "method": {"name": "r²SCAN", "program": "dft", "known_error": "In our tests on 21 metals, its reflectance near 633 nm missed the measured one by 4 percentage points in the median, but by 19 to 28 in copper, TiN and AuAl₂, and in an earlier test by 38 in VN."}, "notes": ["The spectrum is that of independent particles, without local fields or spin–orbit coupling. The free electrons' damping isn't calculated, but taken as 0.1 eV. The transitions between bands are smeared by 0.1 eV, and their lifetimes, which would smooth peaks and dips, are left out.", "A reflectance is a flat surface's at normal incidence, and the colour is that of its mirror reflection in daylight. They and ε are means over polarisations. The film is free-standing and has that mean ε, and the sunlight is AM1.5G. The sphere is far smaller than the wavelength, and a value for a range is a mean over photon energy.", "r²SCAN puts the filled d bands of Cu too high, so any transitions from them begin too low, in a true metal by some tenths of an eV.", "The lowest plasmon is taken as the first energy at which ε₁ rises through zero with an ε₂ under 2, or under 5 if that zero is sharp. The strongest peak of energy loss can lie far higher. Over 8 eV ε₁ often grazes zero, so the plasmon can be many eV wide, and another zero could have counted. Its energy hasn't been tested against measurement."], "structure": {"cell": {"a": 6.253, "b": 8.831, "c": 6.062}, "sites": [["Sc", "4c", 0.0163, 0.25, 0.1123], ["Sc", "8d", 0.2118, 0.0566, 0.7089], ["Cu", "4c", 0.4441, 0.25, 0.9736]], "relaxed_in": "r²SCAN", "starting_structure": "a calculated one from the Alexandria database"}, "values": {"unscreened_plasma_energy_of_free_electrons_eV": 1.28, "least_unscreened_plasma_energy_over_polarisations_eV": 1.13, "polarisation_of_plasmon_and_onset": "along a", "lowest_plasmon_eV": 12.91, "interband_onset_eV": null, "reflectance_percent": {"450 nm": 49, "550 nm": 54, "633 nm": 56, "650 nm": 57}, "permittivity_at_633_nm": {"ε1": -2.1, "ε2": 20}, "interband_ε2": {"0.5 eV": 39, "0.75 eV": 36, "1 eV": 30, "1.25 eV": 29, "1.5 eV": 26, "2 eV": 19, "3 eV": 11, "5 eV": 4.8}, "plasmonic_quality_−ε1/ε2_at_633_nm": 0.11, "colour_CIELAB": {"L*": 78, "a*": 0, "b*": 4, "C*": 4}, "sunlight_absorbed_by_an_opaque_piece_percent": 45, "daylight_through_a_10_nm_film_percent": 26, "width_of_hyperbolic_range_eV": 0.0, "absorption_of_a_small_sphere_in_water_um2_per_um3": {"400 to 700 nm": 19, "700 to 1350 nm": 4.6}, "mean_interband_ε2_from_800_to_2500_nm": 31}, "ground_state": {"method": "r²SCAN", "program": "dft", "energy_above_hull_meV_per_atom": 20, "magnetic_order": "none"}, "notes_on_the_results": {"notes": ["The free electrons' plasma energy is 1.28 eV (1.5 along a, 1.1 along b and 1.2 along c). The plasmon is given for light polarised along a, where the crystal conducts best. That polarisation's ε₁ first rises through zero at 3.64 eV, but with an ε₂ of 7.7 that is too damped to count as a plasmon. The lowest zero that is sharp, or has little loss, is the plasmon at 12.91 eV.", "Up to 8 eV, the mean ε₂ of the transitions between bands has a local peak of 5.7 at 6.4 eV. For light polarised along a, the ε₂ of the transitions between bands is already over 1 at 0.3 eV, the lowest energy that is looked at, so no onset is given. A clear window, in which it stays under 1 just above the plasmon, is looked for only where the plasmon lies under 5 eV.", "At 633 nm, by axis, ε is 1.2 + 22i along a, −4.8 + 17i along b and −2.7 + 19i along c. Depending on the polarisation, it reflects 54% along a, 57% along b and 56% along c, a contrast of 3 points.", "The absorption of a small sphere of it in water has no strong, clear peak between 0.5 and 5 eV, but rises to 101 μm² per μm³ by 5 eV. The sphere's plasmon needs ε₁ near −3.5 and a small ε₂.", "From 1.66 eV to 2.02 eV, ε₁ is negative for one polarisation and positive for another, and that is the widest of several such stretches. But to count as hyperbolic it has to be larger in size than ε₂ in both, and no such range is 0.05 eV wide. Within that stretch it comes nearest at 1.80 eV, where ε is 4.1 + 21i along a, −4.6 + 24i along b and −3.2 + 26i along c."]}, "run_times": {"this_property": ["r²SCAN single point with independent-particle optics (16 atoms, 200 k-points, 100-point k-mesh for the optics, 261 bands, k·p interpolation between the k-points): 61 s on 16 vCPUs (AMD EPYC)."]}}